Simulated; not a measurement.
{"formula": "ScMgSn", "space_group": "I4/mmm", "property": "relaxed structure and formation energy", "method": {"name": "r²SCAN", "program": "dft", "known_error": "On alloys and other crystals with few anions or none in our tests, it missed measured formation enthalpies by 0.05 eV per atom and volumes by 1.5% on average. Its competing phases and elements may have used any of our builds. Put on one zero, their energies agreed within 0.13 meV per atom in nine of ten, but about one magnetic run in fifty ended in another state."}, "notes": ["A learned potential took the relaxation's first steps, and DFT finished it. No distortion of lower symmetry was looked for, except any that an order of spins or orbitals brings, so the crystal may be unstable against one.", "The values with spin–orbit coupling rest on a further run, with no atom moved. All the others leave it out.", "The hull is built from a list of measured and predicted phases of these elements, in the same method. Most of those were relaxed by a learned potential and then loosely by DFT, which in a few left the potential's cell as it was.", "In our tests the cohesive energies of 22 transition metals missed by 0.4 eV per atom on average, and a compound carries its elements' errors in proportion.", "The states at the Fermi level are averaged over about 0.1 eV.", "The formation energy is relative to hcp Sc (ferromagnetic in r²SCAN, unlike the real metal; the moments lower that metal by about 40 meV per Sc atom), hcp Mg and grey Sn.", "Our list of phases has no other structure of this formula, so none was compared.", "r²SCAN puts grey tin, the reference for Sn, about 0.1 eV per atom too far below white tin, the metal (against the real difference in Mehl et al., arXiv:2010.07168). So a metal's formation energy can be about 0.1 eV too high for each Sn atom, as our fit to measured intermetallics also finds, with a wide scatter. That changes its energy above the hull only where elemental Sn is a competing phase."], "structure": {"cell": {"a": 4.238, "c": 15.319}, "sites": [["Sc", "4e", 0, 0, 0.1661], ["Mg", "4c", 0, 0.5, 0], ["Sn", "4e", 0, 0, 0.3586]], "relaxed_in": "r²SCAN", "before_relaxation": {"source": "a calculated one, made by putting other elements into a structure from the Materials Project or the Crystallography Open Database and relaxing it with the learned potential PET-OMat", "space_group": "I4/mmm", "cell": {"a": 4.254, "c": 15.335}, "sites": [["Sc", "4e", 0, 0, 0.1653], ["Mg", "4c", 0, 0.5, 0], ["Sn", "4e", 0, 0, 0.3582]]}}, "values": {"formation_energy_eV_per_atom": -0.531, "energy_above_hull_meV_per_atom": 0, "cohesive_energy_eV_per_atom": 3.53, "band_gap_eV": 0.0, "states_at_fermi_level_per_eV_per_atom": 0.32, "unenhanced_sommerfeld_coefficient_mJ_per_K2_per_mol_of_atoms": 0.75, "density_g_per_cm3": 4.54, "volume_Å3_per_atom": 22.93, "magnetic_order": "none", "formation_energy_with_spin_orbit_eV_per_atom": -0.532, "band_gap_with_spin_orbit_eV": 0.0, "states_at_fermi_level_with_spin_orbit_per_eV_per_atom": 0.32, "dimensions_of_bonding": 3, "is_polar": false, "nearest_neighbours_Å": {"Sc–Sn": 2.95, "Mg–Mg": 3.0}, "neighbours": {"Sc": "5 Sn (1 at 2.95 and 4 at 3.02 Å) and 4 Mg at 3.31 Å", "Mg": "4 Mg at 3.00 Å, 4 Sn at 3.03 Å and 4 Sc at 3.31 Å [cuboctahedron]", "Sn": "5 Sc (1 at 2.95 and 4 at 3.02 Å) and 4 Mg at 3.03 Å"}, "shortest_distances_of_other_pairs_Å": {"Sc–Sc": 3.95}, "lowest_mixture_of_other_formulas": [{"formula": "Sc5Sn3", "space_group": "P6_3/mcm", "share_of_atoms": 0.444, "formation_energy_eV_per_atom": -0.753, "structure_is_from": "the Materials Project"}, {"formula": "Mg2Sn", "space_group": "Fm-3m", "share_of_atoms": 0.333, "formation_energy_eV_per_atom": -0.26, "structure_is_from": "the Materials Project"}, {"formula": "ScMg2Sn", "space_group": "P4/mmm", "share_of_atoms": 0.222, "formation_energy_eV_per_atom": -0.404, "structure_is_from": "OQMD"}], "energy_above_that_mixture_meV_per_atom": -20}, "notes_on_the_results": {"notes": ["The relaxed crystal is itself among the listed phases, one from our own calculations.", "No lower state came from starting with parallel spins."]}, "run_times": {"relaxation_and_ground_state": ["The learned potential PET-MAD, first guess at the structure, which DFT may not use (6 atoms): 13 s on 4 vCPUs (Intel Xeon).", "r²SCAN single point, 4 runs (6 atoms): from 3 s (243 k-points, light settings) to 19 s (64 k-points, spin-polarised) on 4 vCPUs (AMD EPYC), summing to 34 s.", "r²SCAN single point (6 atoms, 800 k-points): 7 s on 16 vCPUs (AMD EPYC).", "r²SCAN relaxation (6 atoms, 288 k-points, 5 steps): 8 s on 4 vCPUs (AMD EPYC 9R45).", "r²SCAN single point with band energies (6 atoms, 400 k-points, bands at 172 k-points): 13 s on 4 vCPUs (Intel Xeon).", "r²SCAN single point with density of states (6 atoms, 147 k-points, 1,176-point k-mesh for the density of states): 7 s on 4 vCPUs (Intel Xeon 6975P-C).", "r²SCAN+SOC single point with density of states (6 atoms, 147 k-points, 1,176-point k-mesh for the density of states): 14 s on 4 vCPUs (AMD EPYC 9R05).", "Together these used 7.8 vCPU-minutes."]}}